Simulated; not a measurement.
{"formula": "C8H18Cl2Cu2S2", "space_group": "P2_1/c", "property": "spin–orbit splittings at the band edges", "method": {"name": "r²SCAN with spin–orbit coupling", "program": "dft", "known_error": "In our tests on 11 semiconductors with no atom heavier than tellurium, r²SCAN's split-off energies were typically 5% under the measured ones (in Carrier and Wei, arXiv:cond-mat/0403409), while its gaps are usually too narrow, and its spin splittings have had only one test against measurement (Sakano et al., arXiv:1205.3005)."}, "notes": ["The bands, and so the gap, were made self-consistent with spin–orbit coupling, with no atom moved.", "The crystal has an inversion, which with time reversal keeps every level twofold, so no band's spins are split.", "Coordinates of k are in the reciprocal axes of the conventional cell.", "The remaining notes are on the crystal's structure and ground state.", "r²SCAN binds monovalent Cu in halides too weakly against divalent Cu and the metal, by 0.3 to 0.5 eV for each Cu atom in our tests against measurement. So it makes the real CuCl, CuBr and CuI unstable, and halides with less Cu too stable.", "r²SCAN+rVV10 puts Cu's and Ag's filled d levels too high, so such a compound's gap is typically 0.6 to 1.1 eV too narrow, and can close."], "values": {"r²SCAN_gap_without_the_coupling_eV": 3.46, "r²SCAN_gap_with_the_coupling_eV": 3.45, "valence_top_at": "zone-boundary point k = (0.5, 0, 0)", "conduction_bottom_at": "near k = (0.5, 0.21, 0)", "valence_spin_splitting_meV": 0, "valence_spin_splitting_coefficient_α_eV_Å": 0, "conduction_spin_splitting_meV": 0, "conduction_spin_splitting_coefficient_α_eV_Å": 0}, "structure": {"cell": {"a": 8.848, "b": 6.625, "c": 11.463, "beta": 117.24}, "sites": [["Cu", "4e", 0.0118, 0.0306, 0.1492], ["C", "4e", 0.2356, 0.6263, 0.2216], ["C", "4e", 0.2901, 0.6424, 0.9447], ["C", "4e", 0.3483, 0.0376, 0.8104], ["C", "4e", 0.4407, 0.5502, 0.9348], ["H", "4e", 0.1352, 0.5641, 0.1309], ["H", "4e", 0.2285, 0.5298, 0.9784], ["H", "4e", 0.2755, 0.1411, 0.8394], ["H", "4e", 0.3057, 0.7375, 0.1952], ["H", "4e", 0.3279, 0.7297, 0.5122], ["H", "4e", 0.4026, 0.1235, 0.7574], ["H", "4e", 0.3968, 0.0603, 0.3551], ["H", "4e", 0.4528, 0.5247, 0.3983], ["H", "4e", 0.5118, 0.6657, 0.9124], ["S", "4e", 0.1186, 0.7316, 0.7903], ["Cl", "4e", 0.1833, 0.1303, 0.0533]], "relaxed_in": "r²SCAN+rVV10", "starting_structure": "a measured one from the Crystallography Open Database"}, "ground_state": {"method": "r²SCAN+rVV10", "program": "dft", "energy_above_hull_meV_per_atom": 32, "magnetic_order": "none"}, "notes_on_the_results": {"notes": ["Without the coupling, neither edge is a threefold level that lies clear of the other bands, so no split-off energy is given."]}, "run_times": {"this_property": ["r²SCAN single point, 2 runs (64 atoms): 12 s (18 k-points) and 18 s (72 k-points) on 16 vCPUs (AMD EPYC).", "r²SCAN single point with band energies, 3 runs (64 atoms, 18 k-points): from 12 s (bands at 10 k-points) to 19 s (bands at 57 k-points) on 16 vCPUs (AMD EPYC), summing to 47 s.", "r²SCAN+SOC single point with band energies (64 atoms, 18 k-points, with a search for the band edges over many further k-points): 35 s on 16 vCPUs (AMD EPYC).", "Together these used 30 vCPU-minutes."]}}